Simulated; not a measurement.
{"formula": "Rb4CeNp3S8", "space_group": "R-3m", "property": "refractive index and optical absorption", "method": {"name": "r²SCAN+rVV10 by independent particles, moved to HSE06's gap, without excitons, local fields, phonons or spin–orbit coupling", "program": "dft", "known_error": "In our test on PbTe, whose gap spin–orbit coupling nearly closes, this method falsely made it a solar cell of 28% efficiency."}, "notes": ["Spin–orbit coupling, which is left out, splits a partly filled f shell, and may change the gap and this spectrum markedly.", "The onsets share the error of HSE06's gap. We have no test on such magnets, and in our tests on four magnetic dioxides of actinides HSE06 missed the measured gap by 0.3 eV on average.", "The remaining notes are on the crystal's structure and ground state.", "r²SCAN leaves the 4f electron of trivalent Ce at the Fermi level, which can make an insulator a metal. A partly filled 4f shell has several states in r²SCAN, and a calculation can end in one that is up to 0.1 eV per atom above the lowest.", "A partly filled 5f shell has several states in r²SCAN, and a calculation can end in one that is up to 0.1 eV per atom above the lowest, with another gap and another ranking of the magnetic orders.", "The ground state's moments on neptunium are the spins alone, without the orbital moments that spin–orbit coupling brings. The real moments on neptunium, and their order, may be quite different, or they may vanish.", "r²SCAN puts the filled 5f levels of neptunium too high and the empty ones too low, so the real gap may be much wider than r²SCAN's.", "The ground state's two gaps alone don't show whether spin–orbit coupling has inverted the bands.", "With spin–orbit coupling a gap in r²SCAN+rVV10 is usually too narrow, unless the bands are inverted, so it needn't be nearer the real one than the gap without.", "r²SCAN+rVV10 can choose the wrong magnetic order, or give one to a crystal that really has none."], "caution": "Some of these results are doubtful; see the notes after them.", "structure": {"cell": {"a": 8.382, "c": 22.771}, "sites": [["Rb", "3a", 0, 0, 0], ["Rb", "9e", 0.5, 0, 0], ["Ce", "3b", 0, 0, 0.5], ["Np", "9d", 0.5, 0, 0.5], ["S", "6c", 0, 0, 0.2319], ["S", "18h", 0.1651, 0.8349, 0.1007]], "relaxed_in": "r²SCAN+rVV10", "starting_structure": "a calculated one from the Alexandria database"}, "values": {"refractive_index_at_long_wavelengths": 2.31, "electronic_permittivity": 5.36, "refractive_index_at_589_nm": 2.69, "refractive_index_at_589_nm_by_polarisation": {"across c": 2.91, "along c": 2.2}, "birefringence_at_long_wavelengths": 0.337, "birefringence_at_589_nm": 0.714, "abbe_number": null, "onset_of_direct_absorption_at_1_per_μm_eV": 1.69, "onset_above_band_gap_eV": 0.17, "onset_of_direct_absorption_at_10_per_μm_eV": 2.17, "direct_absorption_at_589_nm_per_μm": 8.3, "efficiency_of_an_ideal_solar_cell_0.5_μm_thick_by_direct_absorption_percent": 26.2}, "ground_state": {"method": "r²SCAN+rVV10", "program": "dft", "energy_above_hull_meV_per_atom": 0, "magnetic_order": "ferromagnetic", "kind_of_order_is_decided_in_this_method": false}, "notes_on_the_results": {"notes": ["Spin–orbit coupling takes much of r²SCAN+rVV10's gap, so this spectrum, which lacks it, may be far from the real one.", "Every transition is moved up by 1.02 eV, which makes the least direct gap 1.52 eV, as in HSE06. That is also its band gap. The calculated cell is nearly 4 copies of a smaller one, whose bands it folds together, so the least direct gap here may be an indirect gap of that smaller cell.", "The transition across r²SCAN+rVV10's least direct gap, at Γ in this cell's folded zone, is weak: its Kane energy 2|p|²/m is 0.03 eV, as a mean over polarisations (0.04 across c and 0.00 along c). That is summed over the 2 transitions within about 0.03 eV of the lowest. The first transition at that point whose mean Kane energy is 1 eV or more lies 1.55 eV higher.", "Some polarisation reaches 1 per μm at 1.68 eV, and at 2.23 eV all of them do, a spread of 0.55 eV. By axis, it is first reached at 1.68 eV across c and 2.23 eV along c.", "Up to 9 eV, the mean ε₂, smoothed by 0.1 eV, has peaks of 4.3 at 2.6 eV and 5.0 at 6.1 eV.", "Light of 589 nm lies above the direct gap, so the index there is the real part of a complex one, which we haven't tested and which can change fast with the wavelength. The mean index doesn't rise from 656 nm to 486, where it is 2.70 and 2.61, so it has no Abbe number.", "Sunlight (AM1.5G) offers 28.2 mA/cm² above the band gap of 1.52 eV, of which a film 500 nm thick on a mirror, with no reflection at its front, absorbs 23.3. With only the radiative loss of a perfect absorber with that gap, a film's efficiency would be 26.2%. That is as uncertain as the absorption near the edge.", "The shift exceeds the gap that it corrects, so the strength of the absorption near the edge is uncertain. Where that absorption is strong, the index is uncertain too, even at long wavelengths. In a magnet one shift for all transitions is crude, and those within an ion's own shell, which colour many such crystals, are missing. With Np, spin–orbit coupling could lower the edge by anything from almost nothing to about 1.2 eV, and no value from this spectrum is corrected for that. If p, d or f levels of Np form a band edge, spin–orbit coupling mixes them, which can brighten a weak or forbidden transition, though not one that parity forbids, and can shrink the spread between polarisations. r²SCAN+rVV10 misplaces the f levels of Ce and Np, so the transitions from or to them are unreliable.", "The remaining notes are on the crystal's structure and ground state.", "The magnetic order is undecided, since the lowest states are too close to rank with confidence.", "The gap depends on the order: in r²SCAN+rVV10 and on the same k-points, another state, with opposed spins and no net moment, has a gap that is 0.08 eV wider."]}, "run_times": {"this_property": ["HSE06 single point with band energies, 2 runs (16 atoms, 16 k-points, bands at 3 k-points, spin-polarised): 6.5 to 8.0 min each on 16 vCPUs (Intel Xeon).", "PBEsol+U single point, 6 runs (16 atoms, 9 k-points, spin-polarised): 27 s to 9.2 min each on 4 vCPUs (Intel Xeon), summing to 33 min.", "PBEsol+U search for the lowest filling of the orbitals (16 atoms, 9 k-points, spin-polarised, light settings): 1.9 min on 4 vCPUs (Intel Xeon).", "r²SCAN+rVV10 single point with independent-particle optics, 2 runs (16 atoms, 8×8×8 k-mesh, spin-polarised): 11 min (1 k-point for the optics, 74 empty bands) and 33 min (130 empty bands, k·p interpolation between the k-points) on 32 vCPUs (Intel Xeon).", "Together these used 30 vCPU-hours."]}}